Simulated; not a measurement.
{"material": "amorphous La₀.₈Ti₀.₂O₁.₃₇N₀.₁₅ on 4H-SiC", "family": "amorphous insulators on GaN and silicon carbide", "design": {"channel": "4H-SiC", "host": "La", "guest": "Ti", "share": 0.2, "nitrogen": 0.1}, "what": "one periodic stack of amorphous La₀.₈Ti₀.₂O₁.₃₇N₀.₁₅ and 4H-SiC(0001), with two interfaces", "formula": "La28Ti7C120H24N6O59Si120", "method": "Quenched from the melt with the learned potential PET-MAD, and partly relaxed in r²SCAN with the channel's inner planes held. The barriers use this stack's line-up, HSE06 edges for the channel, and dielectric-dependent PBE0 edges for the vibrating glass. The channel is two mirrored halves, whose backs are capped with hydrogen and face each other across a gap.", "check_against_measurements": {"summary": "Barriers for holes were compared with 18 photoemission values from three groups, mostly of simple oxides on GaN. A change of insulator within one group's values was 0.63 eV off, against 1.03 eV for predicting no change, but among the metal oxides alone it was hardly better than predicting no change. Barriers for electrons failed the same check (1.6 eV off, no better than no change), and oxynitrides, the interface's own dipole and the other properties are unchecked.", "properties": {"barrier for holes": {"bar": "missed, with an error in a change of 0.63 eV, where 0.5 was allowed and predicting no change gives 1.03", "least_change_taken_as_resolved": "0.65 eV"}}, "failed": {"barrier for electrons": "an error in a change of 1.63 eV, against a bar of 0.50 and 1.60 for predicting no change"}}, "known_limit": "Against 12 measured cases on GaN and SiC, ten of this method's conduction edges were within about 0.8 eV, as often high as low. MgO's was about 3 eV too low, and that of an oxide of Al and Ti 1.5 eV too high. So a change in the barrier for electrons between insulators was no better than predicting none.", "caveats": ["By our own rule, a cell is partly crystallised if its cations' strongest Bragg peak is over half a perfect crystal's. Glassy ones have 0.15 to 0.4 of it, and some lie between.", "The hybrid's gaps of these glasses can miss those of real films by about 2 eV either way. Silica's is 9.9 eV against a measured 8.9 (Afanas'ev and Stesmans, 2000), and MgO's barriers on GaN are 2.3 eV for holes and 0.1 for electrons, against a measured 1.2 and 2.8 (Supardan and colleagues, 2019)."], "quench_ps": 13.8, "partly_crystallised": false, "strongest_bragg_peak_of_the_cations": 0.358, "barriers_ev": {"electrons": 0.568, "holes": 0.68}, "r2scan_gap_at_one_k_point_ev": 1.659, "largest_force_left_ev_angstrom": 0.247, "structure_from_learned_potential": {"lattice_angstrom": [[9.228, 5.328, 0.0], [-9.228, 5.328, 0.0], [0.0, 0.0, 45.757]], "sites_fractional": [["Si", 0.0007, 0.4982, 0.5986], ["Si", 0.1691, 0.8306, 0.5993], ["Si", 0.9975, 0.9973, 0.601], ["Si", 0.1713, 0.3371, 0.5996], ["Si", 0.3336, 0.6675, 0.5948], ["Si", 0.3297, 0.1652, 0.6002], ["Si", 0.5051, 0.508, 0.5988], ["Si", 0.6625, 0.8376, 0.5995], ["Si", 0.4977, 0.0026, 0.5994], ["Si", 0.6604, 0.3325, 0.5991], ["Si", 0.8371, 0.6645, 0.5993], ["Si", 0.8269, 0.166, 0.5997], ["C", 0.1646, 0.6645, 0.584], ["C", 0.332, 0.0005, 0.5855], ["C", 0.1637, 0.1658, 0.5863], ["C", 0.3355, 0.5009, 0.5843], ["C", 0.4986, 0.8366, 0.5845], ["C", 0.4958, 0.3347, 0.5855], ["C", 0.6718, 0.6729, 0.5857], ["C", 0.8325, 0.0014, 0.5862], ["C", 0.6638, 0.1674, 0.585], ["C", 0.8325, 0.4971, 0.5852], ["C", 0.0021, 0.8334, 0.5861], ["C", 0.9995, 0.3307, 0.5861], ["Si", 0.1662, 0.6664, 0.5432], ["Si", 0.3331, 0.0004, 0.5442], ["Si", 0.1659, 0.1663, 0.5446], ["Si", 0.3336, 0.4999, 0.5434], ["Si", 0.4999, 0.834, 0.5435], ["Si", 0.4989, 0.3333, 0.5443], ["Si", 0.668, 0.6681, 0.5442], ["Si", 0.8335, 0.0003, 0.5445], ["Si", 0.6662, 0.1668, 0.544], ["Si", 0.8331, 0.4994, 0.5441], ["Si", 0.0004, 0.8337, 0.5445], ["Si", 0.9995, 0.3323, 0.5443], ["C", 0.1667, 0.5, 0.5302], ["C", 0.3333, 0.8333, 0.5302], ["C", 0.1667, 1.0, 0.5302], ["C", 0.3333, 0.3333, 0.5302], ["C", 0.5, 0.6667, 0.5302], ["C", 0.5, 0.1667, 0.5302], ["C", 0.6667, 0.5, 0.5302], ["C", 0.8333, 0.8333, 0.5302], ["C", 0.6667, 1.0, 0.5302], ["C", 0.8333, 0.3333, 0.5302], ["C", 0.0, 0.6667, 0.5302], ["C", 0.0, 0.1667, 0.5302], ["Si", 0.1667, 0.5, 0.4889], ["Si", 0.3333, 0.8333, 0.4889], ["Si", 0.1667, 1.0, 0.4889], ["Si", 0.3333, 0.3333, 0.4889], ["Si", 0.5, 0.6667, 0.4889], ["Si", 0.5, 0.1667, 0.4889], ["Si", 0.6667, 0.5, 0.4889], ["Si", 0.8333, 0.8333, 0.4889], ["Si", 0.6667, 1.0, 0.4889], ["Si", 0.8333, 0.3333, 0.4889], ["Si", 0.0, 0.6667, 0.4889], ["Si", 0.0, 0.1667, 0.4889], ["C", 0.1667, 0.6667, 0.4751], ["C", 0.3333, 0.0, 0.4751], ["C", 0.1667, 0.1667, 0.4751], ["C", 0.3333, 0.5, 0.4751], ["C", 0.5, 0.8333, 0.4751], ["C", 0.5, 0.3333, 0.4751], ["C", 0.6667, 0.6667, 0.4751], ["C", 0.8333, 0.0, 0.4751], ["C", 0.6667, 0.1667, 0.4751], ["C", 0.8333, 0.5, 0.4751], ["C", 0.0, 0.8333, 0.4751], ["C", 0.0, 0.3333, 0.4751], ["Si", 0.1667, 0.6667, 0.4338], ["Si", 0.3333, 0.0, 0.4338], ["Si", 0.1667, 0.1667, 0.4338], ["Si", 0.3333, 0.5, 0.4338], ["Si", 0.5, 0.8333, 0.4338], ["Si", 0.5, 0.3333, 0.4338], ["Si", 0.6667, 0.6667, 0.4338], ["Si", 0.8333, 0.0, 0.4338], ["Si", 0.6667, 0.1667, 0.4338], ["Si", 0.8333, 0.5, 0.4338], ["Si", 0.0, 0.8333, 0.4338], ["Si", 0.0, 0.3333, 0.4338], ["C", 1.0, 0.5, 0.4202], ["C", 0.1667, 0.8333, 0.4202], ["C", 0.0, 0.0, 0.4202], ["C", 0.1667, 0.3333, 0.4202], ["C", 0.3333, 0.6667, 0.4202], ["C", 0.3333, 0.1667, 0.4202], ["C", 0.5, 0.5, 0.4202], ["C", 0.6667, 0.8333, 0.4202], ["C", 0.5, 1.0, 0.4202], ["C", 0.6667, 0.3333, 0.4202], ["C", 0.8333, 0.6667, 0.4202], ["C", 0.8333, 0.1667, 0.4202], ["Si", 1.0, 0.5, 0.3788], ["Si", 0.1667, 0.8333, 0.3788], ["Si", 0.0, 0.0, 0.3788], ["Si", 0.1667, 0.3333, 0.3788], ["Si", 0.3333, 0.6667, 0.3788], ["Si", 0.3333, 0.1667, 0.3788], ["Si", 0.5, 0.5, 0.3788], ["Si", 0.6667, 0.8333, 0.3788], ["Si", 0.5, 1.0, 0.3788], ["Si", 0.6667, 0.3333, 0.3788], ["Si", 0.8333, 0.6667, 0.3788], ["Si", 0.8333, 0.1667, 0.3788], ["C", 0.1667, 0.6667, 0.365], ["C", 0.3333, 0.0, 0.365], ["C", 0.1667, 0.1667, 0.365], ["C", 0.3333, 0.5, 0.365], ["C", 0.5, 0.8333, 0.365], ["C", 0.5, 0.3333, 0.365], ["C", 0.6667, 0.6667, 0.365], ["C", 0.8333, 0.0, 0.365], ["C", 0.6667, 0.1667, 0.365], ["C", 0.8333, 0.5, 0.365], ["C", 0.0, 0.8333, 0.365], ["C", 0.0, 0.3333, 0.365], ["H", 0.1667, 0.6667, 0.3416], ["H", 0.3333, 0.0, 0.3416], ["H", 0.1667, 0.1667, 0.3416], ["H", 0.3333, 0.5, 0.3416], ["H", 0.5, 0.8333, 0.3416], ["H", 0.5, 0.3333, 0.3416], ["H", 0.6667, 0.6667, 0.3416], ["H", 0.8333, 0.0, 0.3416], ["H", 0.6667, 0.1667, 0.3416], ["H", 0.8333, 0.5, 0.3416], ["H", 0.0, 0.8333, 0.3416], ["H", 0.0, 0.3333, 0.3416], ["Si", 0.997, 0.4974, 0.9994], ["Si", 0.1714, 0.8323, 0.9983], ["Si", 0.0013, 0.0014, 0.9999], ["Si", 0.1641, 0.33, 0.9976], ["Si", 0.3337, 0.6637, 0.0004], ["Si", 0.3364, 0.1658, 0.9986], ["Si", 0.4969, 0.5, 0.9982], ["Si", 0.6697, 0.8561, 0.0021], ["Si", 0.5198, 0.0005, 0.0034], ["Si", 0.6648, 0.3309, 0.9996], ["Si", 0.8347, 0.6724, 0.9969], ["Si", 0.8141, 0.1476, 0.0027], ["C", 0.1657, 0.6632, 0.0131], ["C", 0.342, 0.9997, 0.0119], ["C", 0.1693, 0.1667, 0.0127], ["C", 0.3303, 0.4964, 0.0134], ["C", 0.4948, 0.8267, 0.016], ["C", 0.5008, 0.3353, 0.0128], ["C", 0.6667, 0.6752, 0.0104], ["C", 0.8409, 0.0011, 0.0169], ["C", 0.6674, 0.1728, 0.0171], ["C", 0.8317, 0.5025, 0.0119], ["C", 0.0034, 0.8342, 0.0124], ["C", 0.992, 0.3253, 0.0114], ["Si", 0.1662, 0.666, 0.0547], ["Si", 0.335, 0.0001, 0.0545], ["Si", 0.1674, 0.1672, 0.0544], ["Si", 0.3326, 0.4988, 0.0547], ["Si", 0.4985, 0.8315, 0.0565], ["Si", 0.4998, 0.3337, 0.0545], ["Si", 0.6668, 0.6686, 0.054], ["Si", 0.8351, 0.0001, 0.0568], ["Si", 0.6667, 0.1683, 0.0569], ["Si", 0.8332, 0.5009, 0.0542], ["Si", 0.0004, 0.8331, 0.0542], ["Si", 0.9985, 0.3316, 0.0543], ["C", 0.1667, 0.5, 0.0687], ["C", 0.3333, 0.8333, 0.0687], ["C", 0.1667, 1.0, 0.0687], ["C", 0.3333, 0.3333, 0.0687], ["C", 0.5, 0.6667, 0.0687], ["C", 0.5, 0.1667, 0.0687], ["C", 0.6667, 0.5, 0.0687], ["C", 0.8333, 0.8333, 0.0687], ["C", 0.6667, 1.0, 0.0687], ["C", 0.8333, 0.3333, 0.0687], ["C", 0.0, 0.6667, 0.0687], ["C", 0.0, 0.1667, 0.0687], ["Si", 0.1667, 0.5, 0.1101], ["Si", 0.3333, 0.8333, 0.1101], ["Si", 0.1667, 1.0, 0.1101], ["Si", 0.3333, 0.3333, 0.1101], ["Si", 0.5, 0.6667, 0.1101], ["Si", 0.5, 0.1667, 0.1101], ["Si", 0.6667, 0.5, 0.1101], ["Si", 0.8333, 0.8333, 0.1101], ["Si", 0.6667, 1.0, 0.1101], ["Si", 0.8333, 0.3333, 0.1101], ["Si", 0.0, 0.6667, 0.1101], ["Si", 0.0, 0.1667, 0.1101], ["C", 0.1667, 0.6667, 0.1238], ["C", 0.3333, 0.0, 0.1238], ["C", 0.1667, 0.1667, 0.1238], ["C", 0.3333, 0.5, 0.1238], ["C", 0.5, 0.8333, 0.1238], ["C", 0.5, 0.3333, 0.1238], ["C", 0.6667, 0.6667, 0.1238], ["C", 0.8333, 0.0, 0.1238], ["C", 0.6667, 0.1667, 0.1238], ["C", 0.8333, 0.5, 0.1238], ["C", 0.0, 0.8333, 0.1238], ["C", 0.0, 0.3333, 0.1238], ["Si", 0.1667, 0.6667, 0.1651], ["Si", 0.3333, 0.0, 0.1651], ["Si", 0.1667, 0.1667, 0.1651], ["Si", 0.3333, 0.5, 0.1651], ["Si", 0.5, 0.8333, 0.1651], ["Si", 0.5, 0.3333, 0.1651], ["Si", 0.6667, 0.6667, 0.1651], ["Si", 0.8333, 0.0, 0.1651], ["Si", 0.6667, 0.1667, 0.1651], ["Si", 0.8333, 0.5, 0.1651], ["Si", 0.0, 0.8333, 0.1651], ["Si", 0.0, 0.3333, 0.1651], ["C", 1.0, 0.5, 0.1787], ["C", 0.1667, 0.8333, 0.1787], ["C", 0.0, 0.0, 0.1787], ["C", 0.1667, 0.3333, 0.1787], ["C", 0.3333, 0.6667, 0.1787], ["C", 0.3333, 0.1667, 0.1787], ["C", 0.5, 0.5, 0.1787], ["C", 0.6667, 0.8333, 0.1787], ["C", 0.5, 1.0, 0.1787], ["C", 0.6667, 0.3333, 0.1787], ["C", 0.8333, 0.6667, 0.1787], ["C", 0.8333, 0.1667, 0.1787], ["Si", 1.0, 0.5, 0.2201], ["Si", 0.1667, 0.8333, 0.2201], ["Si", 0.0, 0.0, 0.2201], ["Si", 0.1667, 0.3333, 0.2201], ["Si", 0.3333, 0.6667, 0.2201], ["Si", 0.3333, 0.1667, 0.2201], ["Si", 0.5, 0.5, 0.2201], ["Si", 0.6667, 0.8333, 0.2201], ["Si", 0.5, 1.0, 0.2201], ["Si", 0.6667, 0.3333, 0.2201], ["Si", 0.8333, 0.6667, 0.2201], ["Si", 0.8333, 0.1667, 0.2201], ["C", 0.1667, 0.6667, 0.2339], ["C", 0.3333, 0.0, 0.2339], ["C", 0.1667, 0.1667, 0.2339], ["C", 0.3333, 0.5, 0.2339], ["C", 0.5, 0.8333, 0.2339], ["C", 0.5, 0.3333, 0.2339], ["C", 0.6667, 0.6667, 0.2339], ["C", 0.8333, 0.0, 0.2339], ["C", 0.6667, 0.1667, 0.2339], ["C", 0.8333, 0.5, 0.2339], ["C", 0.0, 0.8333, 0.2339], ["C", 0.0, 0.3333, 0.2339], ["H", 0.1667, 0.6667, 0.2573], ["H", 0.3333, 0.0, 0.2573], ["H", 0.1667, 0.1667, 0.2573], ["H", 0.3333, 0.5, 0.2573], ["H", 0.5, 0.8333, 0.2573], ["H", 0.5, 0.3333, 0.2573], ["H", 0.6667, 0.6667, 0.2573], ["H", 0.8333, 0.0, 0.2573], ["H", 0.6667, 0.1667, 0.2573], ["H", 0.8333, 0.5, 0.2573], ["H", 0.0, 0.8333, 0.2573], ["H", 0.0, 0.3333, 0.2573], ["Ti", 0.2934, 0.3984, 0.8015], ["O", 0.8339, 0.9554, 0.7956], ["N", 0.2628, 0.4467, 0.7659], ["La", 0.5855, 0.2835, 0.7905], ["La", 0.2412, 0.627, 0.6612], ["La", 0.7522, 0.7517, 0.6655], ["Ti", 0.6747, 0.4996, 0.7295], ["O", 0.9905, 0.9872, 0.637], ["O", 0.0929, 0.1418, 0.9033], ["O", 0.5913, 0.0955, 0.7502], ["O", 0.5973, 0.03, 0.8438], ["O", 0.9461, 0.8261, 0.6988], ["O", 0.1828, 0.5019, 0.9078], ["O", 0.7719, 0.2478, 0.9083], ["O", 0.4905, 0.8985, 0.692], ["O", 0.3358, 0.1587, 0.9632], ["La", 0.0385, 0.7322, 0.7363], ["La", 0.8116, 0.2703, 0.8541], ["O", 0.6189, 0.3113, 0.843], ["O", 0.3436, 0.6672, 0.9641], ["O", 0.5126, 0.7433, 0.8257], ["La", 0.8784, 0.1002, 0.9287], ["O", 0.8322, 0.6748, 0.961], ["La", 0.0682, 0.5386, 0.7982], ["O", 0.7526, 0.7028, 0.8443], ["La", 0.9772, 0.7164, 0.854], ["Ti", 0.6376, 0.9923, 0.6598], ["O", 0.9847, 0.3737, 0.6946], ["La", 0.1738, 0.9556, 0.6714], ["O", 0.6476, 0.3316, 0.6343], ["La", 0.2366, 0.2104, 0.7409], ["O", 0.2495, 0.8093, 0.8404], ["O", 0.8291, 0.4737, 0.7368], ["O", 0.5105, 0.3616, 0.7454], ["La", 0.6165, 0.7076, 0.9312], ["La", 0.0047, 0.199, 0.6677], ["O", 0.7878, 0.9953, 0.6894], ["O", 0.6573, 0.5098, 0.6903], ["La", 0.138, 0.9495, 0.7998], ["O", 0.3193, 0.1577, 0.6358], ["O", 0.1815, 0.1838, 0.6932], ["La", 0.399, 0.0685, 0.8556], ["O", 0.9883, 0.51, 0.847], ["Ti", 0.1158, 0.1519, 0.8637], ["La", 0.8339, 0.9208, 0.7357], ["La", 0.8462, 0.264, 0.7359], ["O", 0.5724, 0.7962, 0.7592], ["O", 0.3066, 0.2915, 0.864], ["La", 0.0701, 0.8999, 0.928], ["O", 0.9791, 0.0045, 0.9646], ["O", 0.8447, 0.6537, 0.6348], ["O", 0.6627, 0.3011, 0.9645], ["O", 0.5029, 0.0058, 0.635], ["La", 0.4101, 0.3611, 0.6681], ["O", 0.0136, 0.4985, 0.6342], ["O", 0.1514, 0.1958, 0.8018], ["O", 0.5999, 0.4684, 0.9094], ["O", 0.4901, 0.4955, 0.9627], ["Ti", 0.1768, 0.5109, 0.9461], ["O", 0.3562, 0.5351, 0.6907], ["Ti", 0.9494, 0.1514, 0.7963], ["N", 0.87, 0.2725, 0.7952], ["La", 0.5371, 0.0786, 0.9328], ["La", 0.2879, 0.6356, 0.8645], ["O", 0.5157, 0.5326, 0.6339], ["O", 0.6681, 0.1946, 0.6931], ["O", 0.0066, 0.4996, 0.963], ["La", 0.8223, 0.4301, 0.6672], ["O", 0.3575, 0.0813, 0.9061], ["O", 0.7509, 0.6741, 0.7469], ["O", 0.5061, 0.6585, 0.8859], ["La", 0.5527, 0.4823, 0.8606], ["La", 0.3597, 0.6548, 0.7338], ["O", 0.8081, 0.1619, 0.6359], ["O", 0.9715, 0.6958, 0.7968], ["O", 0.3569, 0.0815, 0.7094], ["O", 0.0792, 0.9613, 0.7516], ["O", 0.4889, 0.4442, 0.8065], ["Ti", 0.5115, 0.0588, 0.7129], ["O", 0.1189, 0.9891, 0.8532], ["O", 0.6218, 0.9415, 0.9118], ["O", 0.178, 0.8349, 0.9631], ["La", 0.3409, 0.3029, 0.9261], ["O", 0.1915, 0.3565, 0.6352], ["N", 0.1635, 0.3421, 0.9599], ["La", 0.6898, 0.884, 0.8628], ["O", 0.2194, 0.4794, 0.8263], ["O", 0.1719, 0.7239, 0.6982], ["La", 0.474, 0.9008, 0.7955], ["O", 0.2431, 0.7436, 0.7668], ["O", 0.9764, 0.1571, 0.7531], ["La", 0.6651, 0.6959, 0.7956], ["O", 0.9486, 0.1424, 0.8473], ["N", 0.6448, 0.8567, 0.6366], ["O", 0.8344, 0.8764, 0.9095], ["O", 0.9867, 0.6864, 0.9026], ["N", 0.3891, 0.0791, 0.8017], ["La", 0.8145, 0.4816, 0.9281], ["N", 0.6724, 0.0041, 0.9759], ["O", 0.1814, 0.8152, 0.6344]]}, "structure_after_r2scan": {"lattice_angstrom": [[9.228, 5.328, 0.0], [-9.228, 5.328, 0.0], [0.0, 0.0, 45.757]], "sites_fractional": [["Si", 1.0, 0.4967, 0.5991], ["Si", 0.1705, 0.8333, 0.5989], ["Si", 0.9975, 0.997, 0.6007], ["Si", 0.1689, 0.3347, 0.5996], ["Si", 0.3341, 0.6673, 0.5888], ["Si", 0.3299, 0.1654, 0.6002], ["Si", 0.5064, 0.5082, 0.5987], ["Si", 0.6633, 0.8366, 0.5994], ["Si", 0.4976, 0.0043, 0.5991], ["Si", 0.6617, 0.3332, 0.5995], ["Si", 0.8385, 0.6647, 0.5993], ["Si", 0.8266, 0.1651, 0.5998], ["C", 0.1651, 0.6646, 0.5843], ["C", 0.3327, 0.0015, 0.5851], ["C", 0.164, 0.1657, 0.5861], ["C", 0.3351, 0.5004, 0.5844], ["C", 0.4989, 0.8367, 0.5843], ["C", 0.4965, 0.335, 0.5857], ["C", 0.6724, 0.6724, 0.5855], ["C", 0.8322, 0.0008, 0.586], ["C", 0.6643, 0.1677, 0.585], ["C", 0.8336, 0.4975, 0.5853], ["C", 0.0027, 0.8335, 0.5858], ["C", 0.999, 0.3304, 0.5861], ["Si", 0.1654, 0.6662, 0.5427], ["Si", 0.3333, 0.0011, 0.5441], ["Si", 0.1654, 0.1658, 0.5446], ["Si", 0.3334, 0.4988, 0.5427], ["Si", 0.5008, 0.8349, 0.5427], ["Si", 0.4994, 0.3333, 0.5444], ["Si", 0.6688, 0.6681, 0.5443], ["Si", 0.8337, 0.0001, 0.5446], ["Si", 0.6662, 0.1673, 0.5441], ["Si", 0.8329, 0.4988, 0.5442], ["Si", 0.0006, 0.8341, 0.5445], ["Si", 0.9987, 0.3315, 0.5445], ["C", 0.1667, 0.5, 0.5302], ["C", 0.3333, 0.8333, 0.5302], ["C", 0.1667, 1.0, 0.5302], ["C", 0.3333, 0.3333, 0.5302], ["C", 0.5, 0.6667, 0.5302], ["C", 0.5, 0.1667, 0.5302], ["C", 0.6667, 0.5, 0.5302], ["C", 0.8333, 0.8333, 0.5302], ["C", 0.6667, 1.0, 0.5302], ["C", 0.8333, 0.3333, 0.5302], ["C", 0.0, 0.6667, 0.5302], ["C", 0.0, 0.1667, 0.5302], ["Si", 0.1667, 0.5, 0.4889], ["Si", 0.3333, 0.8333, 0.4889], ["Si", 0.1667, 1.0, 0.4889], ["Si", 0.3333, 0.3333, 0.4889], ["Si", 0.5, 0.6667, 0.4889], ["Si", 0.5, 0.1667, 0.4889], ["Si", 0.6667, 0.5, 0.4889], ["Si", 0.8333, 0.8333, 0.4889], ["Si", 0.6667, 1.0, 0.4889], ["Si", 0.8333, 0.3333, 0.4889], ["Si", 0.0, 0.6667, 0.4889], ["Si", 0.0, 0.1667, 0.4889], ["C", 0.1667, 0.6667, 0.4751], ["C", 0.3333, 0.0, 0.4751], ["C", 0.1667, 0.1667, 0.4751], ["C", 0.3333, 0.5, 0.4751], ["C", 0.5, 0.8333, 0.4751], ["C", 0.5, 0.3333, 0.4751], ["C", 0.6667, 0.6667, 0.4751], ["C", 0.8333, 0.0, 0.4751], ["C", 0.6667, 0.1667, 0.4751], ["C", 0.8333, 0.5, 0.4751], ["C", 0.0, 0.8333, 0.4751], ["C", 0.0, 0.3333, 0.4751], ["Si", 0.1667, 0.6667, 0.4338], ["Si", 0.3333, 0.0, 0.4338], ["Si", 0.1667, 0.1667, 0.4338], ["Si", 0.3333, 0.5, 0.4338], ["Si", 0.5, 0.8333, 0.4338], ["Si", 0.5, 0.3333, 0.4338], ["Si", 0.6667, 0.6667, 0.4338], ["Si", 0.8333, 0.0, 0.4338], ["Si", 0.6667, 0.1667, 0.4338], ["Si", 0.8333, 0.5, 0.4338], ["Si", 0.0, 0.8333, 0.4338], ["Si", 0.0, 0.3333, 0.4338], ["C", 1.0, 0.5, 0.4202], ["C", 0.1667, 0.8333, 0.4202], ["C", 0.0, 0.0, 0.4202], ["C", 0.1667, 0.3333, 0.4202], ["C", 0.3333, 0.6667, 0.4202], ["C", 0.3333, 0.1667, 0.4202], ["C", 0.5, 0.5, 0.4202], ["C", 0.6667, 0.8333, 0.4202], ["C", 0.5, 1.0, 0.4202], ["C", 0.6667, 0.3333, 0.4202], ["C", 0.8333, 0.6667, 0.4202], ["C", 0.8333, 0.1667, 0.4202], ["Si", 1.0, 0.5, 0.3788], ["Si", 0.1667, 0.8333, 0.3788], ["Si", 0.0, 0.0, 0.3788], ["Si", 0.1667, 0.3333, 0.3788], ["Si", 0.3333, 0.6667, 0.3788], ["Si", 0.3333, 0.1667, 0.3788], ["Si", 0.5, 0.5, 0.3788], ["Si", 0.6667, 0.8333, 0.3788], ["Si", 0.5, 1.0, 0.3788], ["Si", 0.6667, 0.3333, 0.3788], ["Si", 0.8333, 0.6667, 0.3788], ["Si", 0.8333, 0.1667, 0.3788], ["C", 0.1667, 0.6667, 0.365], ["C", 0.3333, 0.0, 0.365], ["C", 0.1667, 0.1667, 0.365], ["C", 0.3333, 0.5, 0.365], ["C", 0.5, 0.8333, 0.365], ["C", 0.5, 0.3333, 0.365], ["C", 0.6667, 0.6667, 0.365], ["C", 0.8333, 0.0, 0.365], ["C", 0.6667, 0.1667, 0.365], ["C", 0.8333, 0.5, 0.365], ["C", 0.0, 0.8333, 0.365], ["C", 0.0, 0.3333, 0.365], ["H", 0.1667, 0.6667, 0.3416], ["H", 0.3333, 0.0, 0.3416], ["H", 0.1667, 0.1667, 0.3416], ["H", 0.3333, 0.5, 0.3416], ["H", 0.5, 0.8333, 0.3416], ["H", 0.5, 0.3333, 0.3416], ["H", 0.6667, 0.6667, 0.3416], ["H", 0.8333, 0.0, 0.3416], ["H", 0.6667, 0.1667, 0.3416], ["H", 0.8333, 0.5, 0.3416], ["H", 0.0, 0.8333, 0.3416], ["H", 0.0, 0.3333, 0.3416], ["Si", 0.9975, 0.4967, 0.9997], ["Si", 0.171, 0.8308, 0.9989], ["Si", 0.9995, 0.9996, 0.9997], ["Si", 0.1645, 0.3294, 0.9981], ["Si", 0.3328, 0.6628, 0.0008], ["Si", 0.3346, 0.1638, 0.9988], ["Si", 0.4972, 0.4996, 0.9986], ["Si", 0.6682, 0.8554, 0.0023], ["Si", 0.5178, 0.999, 0.0038], ["Si", 0.6641, 0.3298, 0.9998], ["Si", 0.8341, 0.6708, 0.9971], ["Si", 0.8131, 0.1463, 0.0029], ["C", 0.1654, 0.6623, 0.0136], ["C", 0.3405, 0.9988, 0.0123], ["C", 0.1679, 0.165, 0.0128], ["C", 0.3308, 0.4962, 0.0137], ["C", 0.4934, 0.8254, 0.0163], ["C", 0.4998, 0.3339, 0.0129], ["C", 0.6664, 0.6736, 0.0107], ["C", 0.8402, 0.0001, 0.0169], ["C", 0.6665, 0.172, 0.0171], ["C", 0.8317, 0.5011, 0.012], ["C", 0.0026, 0.8332, 0.0125], ["C", 0.9922, 0.3249, 0.0117], ["Si", 0.1661, 0.6657, 0.0548], ["Si", 0.3352, 1.0, 0.0545], ["Si", 0.1671, 0.1667, 0.0543], ["Si", 0.3326, 0.4986, 0.0547], ["Si", 0.498, 0.831, 0.0565], ["Si", 0.4996, 0.3334, 0.0543], ["Si", 0.6667, 0.6688, 0.0539], ["Si", 0.8352, 0.9999, 0.0566], ["Si", 0.6666, 0.1684, 0.0568], ["Si", 0.8332, 0.5006, 0.0541], ["Si", 0.0003, 0.833, 0.0541], ["Si", 0.998, 0.3309, 0.0543], ["C", 0.1667, 0.5, 0.0687], ["C", 0.3333, 0.8333, 0.0687], ["C", 0.1667, 1.0, 0.0687], ["C", 0.3333, 0.3333, 0.0687], ["C", 0.5, 0.6667, 0.0687], ["C", 0.5, 0.1667, 0.0687], ["C", 0.6667, 0.5, 0.0687], ["C", 0.8333, 0.8333, 0.0687], ["C", 0.6667, 1.0, 0.0687], ["C", 0.8333, 0.3333, 0.0687], ["C", 0.0, 0.6667, 0.0687], ["C", 0.0, 0.1667, 0.0687], ["Si", 0.1667, 0.5, 0.1101], ["Si", 0.3333, 0.8333, 0.1101], ["Si", 0.1667, 1.0, 0.1101], ["Si", 0.3333, 0.3333, 0.1101], ["Si", 0.5, 0.6667, 0.1101], ["Si", 0.5, 0.1667, 0.1101], ["Si", 0.6667, 0.5, 0.1101], ["Si", 0.8333, 0.8333, 0.1101], ["Si", 0.6667, 1.0, 0.1101], ["Si", 0.8333, 0.3333, 0.1101], ["Si", 0.0, 0.6667, 0.1101], ["Si", 0.0, 0.1667, 0.1101], ["C", 0.1667, 0.6667, 0.1238], ["C", 0.3333, 0.0, 0.1238], ["C", 0.1667, 0.1667, 0.1238], ["C", 0.3333, 0.5, 0.1238], ["C", 0.5, 0.8333, 0.1238], ["C", 0.5, 0.3333, 0.1238], ["C", 0.6667, 0.6667, 0.1238], ["C", 0.8333, 0.0, 0.1238], ["C", 0.6667, 0.1667, 0.1238], ["C", 0.8333, 0.5, 0.1238], ["C", 0.0, 0.8333, 0.1238], ["C", 0.0, 0.3333, 0.1238], ["Si", 0.1667, 0.6667, 0.1651], ["Si", 0.3333, 0.0, 0.1651], ["Si", 0.1667, 0.1667, 0.1651], ["Si", 0.3333, 0.5, 0.1651], ["Si", 0.5, 0.8333, 0.1651], ["Si", 0.5, 0.3333, 0.1651], ["Si", 0.6667, 0.6667, 0.1651], ["Si", 0.8333, 0.0, 0.1651], ["Si", 0.6667, 0.1667, 0.1651], ["Si", 0.8333, 0.5, 0.1651], ["Si", 0.0, 0.8333, 0.1651], ["Si", 0.0, 0.3333, 0.1651], ["C", 1.0, 0.5, 0.1787], ["C", 0.1667, 0.8333, 0.1787], ["C", 0.0, 0.0, 0.1787], ["C", 0.1667, 0.3333, 0.1787], ["C", 0.3333, 0.6667, 0.1787], ["C", 0.3333, 0.1667, 0.1787], ["C", 0.5, 0.5, 0.1787], ["C", 0.6667, 0.8333, 0.1787], ["C", 0.5, 1.0, 0.1787], ["C", 0.6667, 0.3333, 0.1787], ["C", 0.8333, 0.6667, 0.1787], ["C", 0.8333, 0.1667, 0.1787], ["Si", 1.0, 0.5, 0.2201], ["Si", 0.1667, 0.8333, 0.2201], ["Si", 0.0, 0.0, 0.2201], ["Si", 0.1667, 0.3333, 0.2201], ["Si", 0.3333, 0.6667, 0.2201], ["Si", 0.3333, 0.1667, 0.2201], ["Si", 0.5, 0.5, 0.2201], ["Si", 0.6667, 0.8333, 0.2201], ["Si", 0.5, 1.0, 0.2201], ["Si", 0.6667, 0.3333, 0.2201], ["Si", 0.8333, 0.6667, 0.2201], ["Si", 0.8333, 0.1667, 0.2201], ["C", 0.1667, 0.6667, 0.2339], ["C", 0.3333, 0.0, 0.2339], ["C", 0.1667, 0.1667, 0.2339], ["C", 0.3333, 0.5, 0.2339], ["C", 0.5, 0.8333, 0.2339], ["C", 0.5, 0.3333, 0.2339], ["C", 0.6667, 0.6667, 0.2339], ["C", 0.8333, 0.0, 0.2339], ["C", 0.6667, 0.1667, 0.2339], ["C", 0.8333, 0.5, 0.2339], ["C", 0.0, 0.8333, 0.2339], ["C", 0.0, 0.3333, 0.2339], ["H", 0.1667, 0.6667, 0.2573], ["H", 0.3333, 0.0, 0.2573], ["H", 0.1667, 0.1667, 0.2573], ["H", 0.3333, 0.5, 0.2573], ["H", 0.5, 0.8333, 0.2573], ["H", 0.5, 0.3333, 0.2573], ["H", 0.6667, 0.6667, 0.2573], ["H", 0.8333, 0.0, 0.2573], ["H", 0.6667, 0.1667, 0.2573], ["H", 0.8333, 0.5, 0.2573], ["H", 0.0, 0.8333, 0.2573], ["H", 0.0, 0.3333, 0.2573], ["Ti", 0.2896, 0.3843, 0.803], ["O", 0.8265, 0.9593, 0.7945], ["N", 0.2527, 0.4318, 0.7677], ["La", 0.5894, 0.2859, 0.7917], ["La", 0.2554, 0.6466, 0.6607], ["La", 0.7494, 0.7492, 0.6649], ["Ti", 0.6736, 0.4955, 0.7285], ["O", 0.9894, 0.9863, 0.6366], ["O", 0.1154, 0.1347, 0.9069], ["O", 0.5856, 0.0752, 0.7488], ["O", 0.5989, 0.0345, 0.844], ["O", 0.9433, 0.8298, 0.6985], ["O", 0.1906, 0.4928, 0.9081], ["O", 0.7774, 0.2545, 0.9083], ["O", 0.4806, 0.8883, 0.6897], ["O", 0.3319, 0.1541, 0.9633], ["La", 0.0385, 0.7309, 0.7369], ["La", 0.815, 0.2708, 0.8551], ["O", 0.6215, 0.316, 0.8442], ["O", 0.3415, 0.6648, 0.9645], ["O", 0.5179, 0.7477, 0.8243], ["La", 0.8923, 0.1014, 0.9259], ["O", 0.8313, 0.6721, 0.9613], ["La", 0.0796, 0.539, 0.7991], ["O", 0.7523, 0.699, 0.844], ["La", 0.971, 0.7087, 0.8555], ["Ti", 0.636, 0.9898, 0.6591], ["O", 0.9688, 0.3556, 0.6939], ["La", 0.1668, 0.9524, 0.6709], ["O", 0.6516, 0.335, 0.6345], ["La", 0.2388, 0.1936, 0.7412], ["O", 0.2509, 0.8086, 0.8369], ["O", 0.8319, 0.4732, 0.7313], ["O", 0.5116, 0.3522, 0.7444], ["La", 0.6293, 0.7093, 0.9307], ["La", 0.0055, 0.1959, 0.6679], ["O", 0.7795, 0.9951, 0.6889], ["O", 0.6519, 0.5114, 0.6896], ["La", 0.1383, 0.9403, 0.8016], ["O", 0.3192, 0.1565, 0.6357], ["O", 0.1896, 0.1842, 0.6929], ["La", 0.4024, 0.073, 0.8558], ["O", 0.9999, 0.5107, 0.8478], ["Ti", 0.1163, 0.1407, 0.8671], ["La", 0.8242, 0.9115, 0.7351], ["La", 0.831, 0.254, 0.7346], ["O", 0.5702, 0.7843, 0.7577], ["O", 0.3087, 0.2767, 0.8645], ["La", 0.0833, 0.9003, 0.9285], ["O", 0.9751, 0.9997, 0.9644], ["O", 0.8475, 0.6567, 0.6348], ["O", 0.6623, 0.3014, 0.9647], ["O", 0.5003, 0.003, 0.6345], ["La", 0.4086, 0.3622, 0.6674], ["O", 0.0187, 0.5025, 0.6344], ["O", 0.1375, 0.1832, 0.805], ["O", 0.6077, 0.4767, 0.9091], ["O", 0.4928, 0.4974, 0.9631], ["Ti", 0.1781, 0.5083, 0.9462], ["O", 0.3549, 0.5386, 0.6895], ["Ti", 0.9529, 0.1523, 0.7905], ["N", 0.8776, 0.2755, 0.7939], ["La", 0.5505, 0.0808, 0.9326], ["La", 0.2844, 0.6385, 0.8657], ["O", 0.513, 0.5354, 0.6335], ["O", 0.6479, 0.1887, 0.6926], ["O", 0.0082, 0.4977, 0.9633], ["La", 0.8278, 0.4337, 0.668], ["O", 0.3628, 0.0615, 0.9058], ["O", 0.751, 0.6667, 0.7469], ["O", 0.5045, 0.6618, 0.8857], ["La", 0.5447, 0.4832, 0.8606], ["La", 0.3548, 0.6373, 0.7347], ["O", 0.808, 0.1595, 0.6359], ["O", 0.9716, 0.6878, 0.7954], ["O", 0.3328, 0.0471, 0.7122], ["O", 0.0711, 0.9533, 0.7537], ["O", 0.4891, 0.4417, 0.8063], ["Ti", 0.4998, 0.043, 0.7124], ["O", 0.1145, 0.9773, 0.8555], ["O", 0.6393, 0.9449, 0.912], ["O", 0.1806, 0.8305, 0.9639], ["La", 0.3503, 0.3088, 0.9281], ["O", 0.1912, 0.3546, 0.6349], ["N", 0.1658, 0.3416, 0.9604], ["La", 0.694, 0.8851, 0.8625], ["O", 0.2353, 0.4792, 0.8284], ["O", 0.1541, 0.7049, 0.6956], ["La", 0.4743, 0.8995, 0.7951], ["O", 0.2432, 0.7373, 0.765], ["O", 0.9751, 0.1535, 0.7496], ["La", 0.6657, 0.6936, 0.7956], ["O", 0.939, 0.1335, 0.8616], ["N", 0.6405, 0.8521, 0.6363], ["O", 0.8454, 0.8698, 0.9079], ["O", 0.0023, 0.6823, 0.9029], ["N", 0.3892, 0.0863, 0.7998], ["La", 0.8187, 0.4832, 0.9291], ["N", 0.6692, 0.0013, 0.9769], ["O", 0.1863, 0.8181, 0.6337]]}, "definitions": "The barrier for holes is the channel's valence edge less the insulator's, and that for electrons is the insulator's conduction edge less the channel's. By our own rule, the glass's valence edge passes over one filled level for every 20 anions, which in oxides usually puts it 0.2 to 0.7 eV under the highest, and with nitrogen can put it further. Its conduction edge passes over up to as many empty levels that are spread over fewer than ten atoms.", "run_times": ["r²SCAN and HSE06 on the channel's crystal (8 atoms): 8 s on 16 vCPUs (Intel Xeon).", "melt, quench and vibrations of the glass with PET-MAD, 6 runs (101 atoms): 1,390 to 2,125 s each on 4 vCPUs (AMD EPYC).", "r²SCAN relaxation of the glass in the DFT code, 6 runs (101 atoms): 418 to 1,112 s each on 16 vCPUs (AMD EPYC, Intel Xeon).", "levels of the glass in the DFT code, once with HSE06 and twice with dielectric-dependent PBE0, 6 runs (101 atoms): 565 to 717 s each on 16 vCPUs (Intel Xeon).", "melt and quench of the insulator on the channel with PET-MAD, 10 runs (268 atoms): 666 to 2,121 s each on 16 vCPUs (AMD EPYC, Intel Xeon).", "r²SCAN relaxation of the stack in the DFT code, 10 runs (364 atoms): 307 to 1,078 s each on 16 vCPUs (Intel Xeon)."]}